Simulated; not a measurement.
{"formula": "Ba2CaCuGa2F14", "space_group": "C2/c", "property": "relaxed structure and formation energy", "method": {"name": "r²SCAN+U (U = 3 eV on Cu)", "program": "dft", "known_error": "On oxides, oxysalts and halides of mono- and divalent Cu in our tests, each left out of the fit of its elements' energies, it missed measured formation enthalpies by 0.02 eV per atom on average. Its competing phases and elements may have used any of our builds. Put on one zero, their energies agreed within 0.13 meV per atom in nine of ten, but about one magnetic run in fifty ended in another state."}, "notes": ["A learned potential took the relaxation's first steps, and DFT finished it. No distortion of lower symmetry was looked for, except any that an order of spins or orbitals brings, so the crystal may be unstable against one.", "The hull is built from a list of measured and predicted phases of these elements, in the same method. Most of those were relaxed by a learned potential and then loosely by DFT, which in a few left the potential's cell as it was.", "The energies of the metals with a U, and of O₂, F₂ and Cl₂, each have a shift that is fitted to measured formation enthalpies.", "A label such as F1 counts that element's sites, in the structure's order.", "Our list of phases has no other structure of this formula, so none was compared.", "The relaxed crystal is itself among the listed phases, one from the Materials Project.", "In our tests on five chlorides and bromides, the gap in r²SCAN with a U was up to 1.5 eV too narrow. We have tested no fluoride, whose gap may be several eV too narrow.", "r²SCAN+U can choose the wrong magnetic order, or give one to a crystal that really has none."], "caution": "Some of these results are doubtful; see the notes after them.", "values": {"formation_energy_eV_per_atom": -3.415, "energy_above_hull_meV_per_atom": 0, "band_gap_eV": 3.45, "gap_is_direct": true, "least_direct_gap_eV": 3.45, "density_g_per_cm3": 4.85, "volume_Å3_per_atom": 13.42, "magnetic_order": "ferromagnetic", "kind_of_order_is_decided_in_this_method": false, "net_moment_μB_per_formula_unit": 1.0, "dimensions_of_bonding": 3, "is_polar": false, "nearest_neighbours_Å": {"Ga–F": 1.86, "Cu–F": 1.87, "Ca–F": 2.26, "Ba–F": 2.68}, "neighbours": {"Ba": "12 F at 2.68 to 3.32 Å [distorted BaF₁₂ anticuboctahedron; 1 more F at 3.80 Å]", "Ca": "8 F (2 at 2.26, 4 at 2.35 and 2 at 2.51 Å)", "Cu": "6 F (2 at 1.87, 2 at 1.99 and 2 at 2.31 Å) [CuF₆ octahedron, uneven bonds, angles 83 to 97°]", "Ga": "6 F at 1.86 to 1.94 Å [GaF₆ octahedron, angles 85 to 97°]", "F1": "1 Ga at 1.86 Å, 1 Ca at 2.35 Å and 1 Ba at 2.68 Å", "F2": "1 Cu at 1.87 Å, 1 Ca at 2.26 Å and 1 Ba at 2.74 Å", "F3": "1 Ga at 1.90 Å, 1 Cu at 1.99 Å (Ga–F–Cu 133°) and 1 Ba at 2.84 Å", "F4 and F6": "1 Ga at 1.88 to 1.94 Å, 1 Ca at 2.35 to 2.51 Å and 2 Ba at 2.74 to 3.15 Å", "F5": "1 Ga at 1.92 Å, 1 Cu at 2.31 Å (Ga–F–Cu 123°) and 2 Ba at 2.80 and 2.83 Å", "F7": "1 Ga at 1.87 Å and 3 Ba (1 at 2.74, 1 at 2.89 and 1 at 3.32 Å)"}, "shortest_distances_of_other_pairs_Å": {"Ca–Ga": 3.39, "Ba–Ga": 3.57, "Cu–Ga": 3.57, "Ca–Cu": 3.69, "Ba–Cu": 3.9}, "lowest_mixture_of_other_formulas": [{"formula": "BaGaF5", "space_group": "P2_12_12_1", "share_of_atoms": 0.7, "formation_energy_eV_per_atom": -3.543, "structure_is_from": "the Materials Project"}, {"formula": "CaCuF4", "space_group": "I4/mcm", "share_of_atoms": 0.3, "formation_energy_eV_per_atom": -3.088, "structure_is_from": "the Materials Project"}], "energy_above_that_mixture_meV_per_atom": -8}, "structure": {"cell": {"a": 13.742, "b": 5.324, "c": 14.681, "beta": 91.78}, "sites": [["Ba", "8f", 0.1911, 0.4388, 0.12], ["Ca", "4e", 0, 0.9218, 0.25], ["Cu", "4a", 0, 0, 0], ["Ga", "8f", 0.1198, 0.4795, 0.376], ["F", "8f", 0.0078, 0.4323, 0.6555], ["F", "8f", 0.0554, 0.0606, 0.116], ["F", "8f", 0.0844, 0.2979, 0.4813], ["F", "8f", 0.1229, 0.2058, 0.2952], ["F", "8f", 0.1316, 0.2286, 0.9526], ["F", "8f", 0.1586, 0.3025, 0.7779], ["F", "8f", 0.2495, 0.0768, 0.5916]], "relaxed_in": "r²SCAN+U (U = 3 eV on Cu)", "before_relaxation": {"source": "a calculated one from the Materials Project", "space_group": "C2/c", "cell": {"a": 13.78, "b": 5.333, "c": 14.702, "beta": 91.75}, "sites": [["Ba", "8f", 0.1913, 0.4381, 0.1201], ["Ca", "4e", 0, 0.9221, 0.25], ["Cu", "4a", 0, 0, 0], ["Ga", "8f", 0.1196, 0.4797, 0.3759], ["F", "8f", 0.0082, 0.4315, 0.6552], ["F", "8f", 0.0552, 0.0609, 0.1157], ["F", "8f", 0.0843, 0.295, 0.4811], ["F", "8f", 0.1226, 0.207, 0.2941], ["F", "8f", 0.1321, 0.2298, 0.953], ["F", "8f", 0.1582, 0.3001, 0.7779], ["F", "8f", 0.2494, 0.0773, 0.5922]]}}, "notes_on_the_results": {"notes": ["The lowest orders that were compared lie within 1 meV per magnetic atom of each other, so in this method the crystal would order only below about 10 K, if at all, unless other pairs of spins couple more strongly.", "Through its 12 F, Ba shares faces with 1 Ba and 2 Ga, edges with 3 Ba, 3 Ca, 1 Cu and 2 Ga, and corners with 2 Ba, 2 Cu and 1 Ga. Through its 8 F, Ca shares edges with 6 Ba and 2 Ga, and corners with 2 Cu and 2 Ga. Through its 6 F, Cu shares edges with 2 Ba, and corners with 4 Ba, 2 Ca and 4 Ga. Through its 6 F, Ga shares faces with 2 Ba, edges with 2 Ba and 1 Ca, and corners with 1 Ba, 1 Ca and 2 Cu.", "The formation energy is relative to bcc Ba, fcc Ca, Cu's fitted energy, α-Ga and F₂'s fitted energy.", "The magnetic order is undecided, since the lowest states are too close to rank with confidence.", "Occupations of the d shells' natural orbitals, out of 1 for each spin, with U = 3 eV on Cu: Cu, majority 1.00 × 2, 0.99 × 3 and minority 1.00 × 3, 0.99, 0.20.", "The electrons with a U may settle in several states, and this is the lowest that a search found in this cell.", "The band gap is direct, at the zone-boundary point k = (1, 0, 0). Both edges of the gap belong to the minority spin. Here k is in the reciprocal axes of the conventional cell."]}, "run_times": {"relaxation_and_ground_state": ["The learned potential PET-MAD, first guess at the structure, which DFT may not use (40 atoms): 13 s on 4 vCPUs (Intel Xeon).", "r²SCAN+U single point, 20 runs: from 9 s (40 atoms, 24 k-points, light settings) to 1.7 min (160 atoms, 10 k-points, spin-polarised, light settings) on 16 vCPUs (AMD EPYC), summing to 12 min.", "r²SCAN+U search for the lowest filling of the orbitals, 2 runs (40 atoms, 9 k-points, spin-polarised, light settings): 65 s to 3.9 min each on 4 vCPUs (AMD EPYC).", "r²SCAN+U relaxation (40 atoms, 24 k-points, spin-polarised, 6 steps): 45 s on 16 vCPUs (AMD EPYC).", "r²SCAN+U single point with band energies, 2 runs (40 atoms, 80 k-points, spin-polarised): 56 s (bands at 19 k-points) and 84 s (bands at 52 k-points) on 16 vCPUs (AMD EPYC).", "Together these used 4.3 vCPU-hours."]}}